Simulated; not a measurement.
{"formula": "KAg2GeF8", "space_group": "P-1", "property": "magnetic ground state among collinear orders", "method": {"name": "r²SCAN", "program": "dft", "known_error": "On insulators without a U in our tests, it told rightly whether a magnet has a net moment or is an antiferromagnet in 124 of 135, missed measured ordered moments by 0.4 μB on average, and gave an order to 9 of 22 that really have none. Its competing phases and elements may have used any of our builds. Put on one zero, their energies agreed within 0.13 meV per atom in nine of ten, but about one magnetic run in fifty ended in another state."}, "notes": ["The moments are spins alone, and a site's is that within a sphere whose radius is about 0.4 of its atom's shortest bond.", "A label such as F4 counts that element's sites, in the structure's order."], "caution": "Some of these results are doubtful; see the notes after them.", "structure": {"cell": {"a": 4.656, "b": 5.2, "c": 7.311, "alpha": 86.8, "beta": 87.43, "gamma": 96.91}, "sites": [["K", "1a", 0, 0, 0], ["Ag", "2i", 0.4563, 0.497, 0.2451], ["Ge", "1b", 0, 0, 0.5], ["F", "2i", 0.1157, 0.7893, 0.6775], ["F", "2i", 0.1586, 0.8249, 0.3245], ["F", "2i", 0.3314, 0.2284, 0.5054], ["F", "2i", 0.5187, 0.2645, 1.0091]], "relaxed_in": "r²SCAN", "starting_structure": "a calculated one from the Alexandria database"}, "values": {"magnetic_order": "antiferromagnetic", "kind_of_order_is_decided_in_this_method": false, "net_moment_μB_per_formula_unit": 0.0, "site_moments_μB": {"Ag": [0.29, -0.29], "F4": [0.16, -0.16]}, "list_of_orders": [{"order": "the ground state's order (spins opposed in none of the Ag–Ag pairs at 3.59 Å, all at 3.77 Å, none at 4.66 Å and all at 5.20 Å)", "energy_meV_per_magnetic_atom": -1.0}, {"order": "spins opposed in none of the Ag–Ag pairs at 3.59 Å, all at 3.77 Å, all at 4.66 Å and all at 5.20 Å", "energy_meV_per_magnetic_atom": -0.8}, {"order": "spins opposed in none of the Ag–Ag pairs at 3.59 Å, all at 3.77 Å, none at 4.66 Å and none at 5.20 Å", "energy_meV_per_magnetic_atom": -0.8}, {"order": "spins opposed in none of the Ag–Ag pairs at 3.59 Å, all at 3.77 Å, all at 4.66 Å and none at 5.20 Å", "energy_meV_per_magnetic_atom": -0.6}, {"order": "parallel spins", "energy_meV_per_magnetic_atom": 0}, {"order": "spins opposed in all of the Ag–Ag pairs at 3.59 Å, none at 3.77 Å, none at 4.66 Å and none at 5.20 Å (0.2 μB on Ag)", "energy_meV_per_magnetic_atom": 86}]}, "ground_state": {"method": "r²SCAN", "program": "dft", "energy_above_hull_meV_per_atom": 65}, "notes_on_the_results": {"notes": ["By their coarse meshes of k-points, the list's energies can be several meV off.", "The crystal's relaxation moved far from the starting structure.", "The magnetic order is undecided, since the lowest states are too close to rank with confidence. One of them has a net moment of 1.0 μB per formula unit, and the values are for another. Spins are parallel out to 3.59 Å, and opposed in all of the Ag–Ag pairs at 3.77 Å and in none at 4.66 Å. The spins form (011) layers 2.2 Å apart, two up and two down.", "This is the lowest state found from 25 collinear starts. The list's distances and energies, per Ag, are from rougher runs with fewer k-points, on the structure relaxed from parallel spins. With the full k-points, and relaxed only where that promised a gain, this state lies 1.0 meV per Ag below parallel spins. Relaxing this order promised next to no gain, so its structure is the one to which the parallel start relaxed. The gap depends on the order: in r²SCAN and on the same k-points, another state, with a net moment of 1.0 μB per formula unit, has a gap that is 0.28 eV narrower. The list leaves out further states, from −0.6 up. In the list, the state at +86 is a metal.", "Where a spin is spread over several atoms, as here, the gap in r²SCAN was typically about half of HSE06's in our tests."]}}